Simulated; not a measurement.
{"material": "amorphous SiO₂/largely crystalline HfO₂ with an oxide layer of 75% Al and 25% Li", "family": "dipole layers between amorphous silica and largely crystalline hafnia", "design": {"dopant": "Al", "codopant": "Li", "share": 25}, "added_cations_1e14_per_cm2": {"Al": 5.44, "Li": 1.81}, "method": "Learned potentials made this structure. NEP89 quenched the two films, and PET-MAD relaxed them, and then, with every mass set to 25 u, melted the middle of the stack at 5000 K, held it at 3200 K for 4.5 ps, cooled it to 1400 K in 9 ps and then to 100 K, and relaxed it. r²SCAN at 500 eV (PAW, Γ point, dipole correction) then relaxed it for up to 12 steps, towards 0.12 eV/Å. Atoms tagged 0 stayed where the potentials put them, and those tagged 2 moved as one body. The undoped stacks' and crystalline oxides' values were calculated beforehand in the DFT code, with the same PAW files. A threshold shift is the vacuum step of a blank, which is the same stack with a layer of HfO₂, less this stack's.", "check_against_measurements": "This method missed its check: for six elements, differences between mean shifts were 0.32 V off, where 0.25 was allowed and predicting no change gives 0.44. That supports a large change's direction, and not its size. The other quantities are unchecked. Measured with Al alone, in other stacks: +40 mV for each 10¹⁴/cm² (Suarez-Segovia et al., IEEE Electron Device Letters), and +0.12 V for 0.56 nm of its oxide (Zheng et al., IEEE Transactions on Electron Devices, 2022). No measured shift was compared for Li.", "limits": "There is no silicon channel, gate metal or fixed charge, and the layer was put at the interface by hand. The potentials have no explicit long-range electrostatics. PET-MAD's energies favour large dipoles more than r²SCAN's do, so it probably exaggerates differences between layers. The slab's free faces can set its gap. The melt's height is fixed by an assumed volume for each oxide, which the added thickness mostly repeats.", "note": "This is one small glass. Its step scatters from glass to glass by 0.6 to 1.2 V, depending on the layer, so only the mean of many is a prediction. A state's shares are as the DFT code divides it among the atoms, and another division would give other shares.", "zero_of_the_shifts": "The blank only adds HfO₂ to HfO₂, which should shift nothing, yet its vacuum step lies 0.26 ± 0.05 V from that of the stack with no layer, for an unknown cause. So the zero of these shifts is unsure by about that much, and those from the blank were mostly more negative than the measured ones.", "threshold_shift_of_all_cells_V": {"mean": -0.305, "standard_error": 0.081, "cells": 128, "mean_from_the_stack_with_no_layer": -0.041}, "r2SCAN": {"vacuum_step_hafnia_less_silica_eV": -0.833, "slab_gap_eV": 4.248, "highest_filled_state_shares": {"O": 0.95, "Si": 0.0, "Hf": 0.04, "Al": 0.01, "Li": 0.0}, "lowest_empty_state_shares": {"O": 0.58, "Si": 0.05, "Hf": 0.29, "Al": 0.06, "Li": 0.02}, "threshold_shift_V": -0.827, "largest_force_left_eV_per_angstrom": 0.07, "dopants": {"Al": {"effective_coordination_number": 3.83, "oxygen_bond_angstrom": 1.785, "share_of_its_oxygens_on_Si": 0.38, "share_of_its_oxygens_on_Hf": 0.62}, "Li": {"effective_coordination_number": 3.3, "oxygen_bond_angstrom": 2.028, "share_of_its_oxygens_on_Si": 0.43, "share_of_its_oxygens_on_Hf": 0.43}}, "Si_O_Si_bridges": 42, "oxygens_on_one_Si": 12, "O_O_bonds": 0}, "structure_from_the_learned_potentials": {"cell_angstrom": [10.5, 10.5, 28.0], "elements": "O O O O O O Si O O O O Si O Si O O O O O O Si Si O O O Si O O Si Si O O Si O O O Si Si O O O Si O Si O Si O O O O O Si Si Si O O Si Si O Si O Si O Si O O O Si O O O Si O Hf Hf O O Hf O Hf Hf O O Hf O O Hf O O O O O Hf Hf Hf O O O O O O Hf O Hf O O O Hf O Hf O Hf Hf Hf O O Hf O O O O O O Hf O O O O O O O O Hf O O O Hf Hf O O Hf Hf O O O O Al O O O O Al O Al Al Al O O Li O Li Al", "tags": "011100101001001010101011100101000010110010110100011001110010010011011101122211221122222221111111222122221222111221111121211112221121122121222111111111111111111111", "positions_angstrom": [[5.513, 0.102, 5.401], [9.518, 0.5, 9.453], [0.145, 7.661, 10.836], [5.695, 7.039, 10.522], [1.048, 9.253, 6.165], [4.401, 6.578, 8.29], [4.363, 3.469, 9.543], [0.268, 1.223, 5.36], [6.342, 5.204, 12.288], [9.171, 1.807, 7.346], [7.974, 6.078, 5.232], [4.902, 1.894, 12.197], [6.774, 4.021, 6.21], [9.333, 6.546, 7.974], [8.66, 0.665, 11.772], [2.059, 8.61, 8.478], [8.352, 8.827, 10.516], [5.366, 3.629, 8.292], [8.985, 6.377, 9.557], [2.837, 3.448, 8.852], [5.013, 7.776, 9.235], [8.251, 4.642, 6.011], [4.893, 7.804, 15.59], [8.538, 6.671, 12.166], [6.305, 1.338, 12.749], [6.03, 10.327, 8.415], [4.247, 4.987, 6.247], [6.776, 0.227, 9.816], [10.263, 1.562, 8.499], [2.576, 8.775, 10.008], [8.074, 7.434, 7.419], [4.642, 2.486, 5.993], [9.298, 1.867, 5.726], [9.106, 3.44, 5.289], [9.474, 4.059, 11.924], [2.879, 0.58, 5.9], [5.884, 4.262, 13.579], [1.228, 6.464, 10.888], [4.71, 0.629, 7.875], [7.489, 8.835, 5.305], [3.657, 0.936, 12.46], [4.408, 0.924, 6.285], [2.585, 7.246, 10.586], [2.544, 10.266, 12.538], [7.22, 0.104, 7.362], [4.397, 6.223, 15.621], [5.75, 8.758, 8.178], [9.016, 5.047, 7.4], [2.831, 7.26, 6.344], [1.322, 0.314, 13.436], [2.001, 9.893, 11.014], [1.318, 0.357, 6.281], [1.547, 7.996, 7.071], [1.527, 3.668, 9.817], [6.056, 2.082, 18.66], [1.026, 5.242, 9.81], [7.268, 7.373, 5.986], [4.265, 6.544, 6.668], [3.988, 6.036, 12.596], [5.257, 3.793, 6.679], [1.049, 0.831, 7.818], [5.063, 5.848, 11.434], [5.643, 7.14, 6.025], [7.098, 10.354, 5.75], [3.247, 8.961, 13.18], [4.162, 8.994, 9.918], [0.276, 7.023, 7.354], [8.304, 10.447, 10.382], [4.802, 2.306, 10.594], [0.18, 2.96, 9.193], [8.124, 0.929, 5.088], [9.036, 7.421, 10.866], [4.191, 2.874, 17.353], [0.418, 1.886, 22.481], [0.418, 7.141, 22.479], [5.67, 3.039, 22.903], [0.131, 10.271, 17.12], [2.312, 3.54, 17.6], [9.172, 8.291, 22.904], [9.169, 9.726, 21.375], [8.234, 1.622, 13.383], [9.218, 9.93, 19.268], [2.163, 8.289, 22.906], [7.418, 7.142, 22.484], [7.417, 0.637, 20.895], [3.917, 0.637, 20.893], [2.168, 4.475, 21.383], [5.668, 8.29, 22.912], [9.168, 5.848, 22.853], [3.642, 8.063, 17.799], [5.658, 10.035, 19.278], [2.161, 1.887, 18.698], [5.631, 8.783, 17.556], [1.705, 8.648, 17.578], [7.604, 0.812, 18.817], [7.44, 7.376, 17.075], [7.421, 3.363, 21.088], [3.918, 5.888, 20.897], [0.421, 5.88, 20.9], [4.446, 10.437, 17.093], [0.42, 3.354, 21.09], [3.917, 7.139, 22.484], [5.665, 0.599, 22.849], [2.167, 9.724, 21.374], [2.488, 4.586, 19.241], [0.418, 8.604, 21.081], [2.171, 5.847, 22.854], [5.67, 4.48, 21.378], [5.696, 7.251, 18.926], [4.212, 1.04, 18.622], [9.184, 5.262, 14.638], [5.668, 9.727, 21.38], [9.172, 4.477, 21.382], [7.423, 5.979, 18.741], [9.001, 0.433, 14.758], [9.24, 4.872, 19.266], [0.358, 0.889, 18.809], [7.392, 9.996, 17.303], [2.166, 3.036, 22.911], [9.196, 1.935, 18.535], [3.918, 3.362, 21.093], [4.404, 4.808, 10.417], [1.666, 6.942, 18.806], [3.756, 6.347, 18.885], [5.544, 4.762, 19.287], [9.167, 0.596, 22.848], [3.919, 8.61, 21.095], [0.417, 0.63, 20.896], [5.428, 5.219, 14.831], [0.833, 4.843, 17.026], [7.417, 5.889, 20.9], [0.947, 2.306, 16.253], [0.092, 4.085, 15.407], [9.168, 3.038, 22.908], [5.666, 5.848, 22.852], [7.053, 4.61, 17.251], [7.418, 1.893, 22.477], [9.008, 8.621, 17.571], [7.417, 8.611, 21.093], [2.167, 0.594, 22.846], [3.917, 1.889, 22.478], [0.444, 0.615, 15.185], [1.925, 9.88, 19.174], [2.112, 9.373, 15.692], [4.017, 5.47, 17.003], [1.186, 5.82, 12.341], [0.059, 6.141, 19.098], [0.064, 7.721, 16.838], [1.594, 4.219, 14.072], [7.369, 3.627, 13.803], [10.166, 2.531, 13.895], [8.519, 5.102, 12.978], [1.664, 3.164, 11.336], [3.297, 8.463, 14.813], [0.539, 3.544, 12.62], [5.714, 3.675, 17.905], [4.696, 3.271, 13.132], [9.141, 7.287, 19.039], [7.685, 5.742, 15.875], [2.941, 6.58, 14.865], [9.384, 4.419, 10.036], [2.522, 5.622, 13.417]]}, "structure_after_r2SCAN": {"cell_angstrom": [10.5, 10.5, 28.0], "elements": "O O O O O O Si O O O O Si O Si O O O O O O Si Si O O O Si O O Si Si O O Si O O O Si Si O O O Si O Si O Si O O O O O Si Si Si O O Si Si O Si O Si O Si O O O Si O O O Si O Hf Hf O O Hf O Hf Hf O O Hf O O Hf O O O O O Hf Hf Hf O O O O O O Hf O Hf O O O Hf O Hf O Hf Hf Hf O O Hf O O O O O O Hf O O O O O O O O Hf O O O Hf Hf O O Hf Hf O O O O Al O O O O Al O Al Al Al O O Li O Li Al", "tags": "011100101001001010101011100101000010110010110100011001110010010011011101122211221122222221111111222122221222111221111121211112221121122121222111111111111111111111", "positions_angstrom": [[5.513, 0.102, 5.401], [9.506, 0.628, 9.545], [0.126, 7.728, 10.645], [5.659, 6.989, 10.58], [1.048, 9.253, 6.165], [4.401, 6.578, 8.29], [4.355, 3.408, 9.533], [0.268, 1.223, 5.36], [6.378, 5.109, 12.468], [9.171, 1.807, 7.346], [7.974, 6.078, 5.232], [4.705, 1.791, 12.15], [6.774, 4.021, 6.21], [9.333, 6.546, 7.974], [8.503, 0.553, 11.828], [2.059, 8.61, 8.478], [8.329, 8.876, 10.265], [5.366, 3.629, 8.292], [8.94, 6.364, 9.536], [2.837, 3.448, 8.852], [5.023, 7.758, 9.262], [8.251, 4.642, 6.011], [4.519, 7.651, 15.615], [8.45, 6.924, 12.084], [6.055, 1.117, 12.664], [6.03, 10.327, 8.415], [4.247, 4.987, 6.247], [6.739, 0.303, 9.796], [10.263, 1.562, 8.499], [2.588, 8.773, 10.003], [8.074, 7.434, 7.419], [4.642, 2.486, 5.993], [9.298, 1.867, 5.726], [9.106, 3.44, 5.289], [9.313, 4.258, 11.723], [2.879, 0.58, 5.9], [5.744, 4.062, 13.688], [1.197, 6.53, 10.831], [4.71, 0.629, 7.875], [7.489, 8.835, 5.305], [3.407, 0.93, 12.48], [4.408, 0.924, 6.285], [2.598, 7.24, 10.549], [2.359, 10.21, 12.558], [7.22, 0.104, 7.362], [4.098, 6.046, 15.617], [5.75, 8.758, 8.178], [9.016, 5.047, 7.4], [2.831, 7.26, 6.344], [1.089, 0.205, 13.418], [1.937, 9.853, 10.994], [1.318, 0.357, 6.281], [1.547, 7.996, 7.071], [1.49, 3.708, 9.752], [5.534, 1.897, 18.646], [1.042, 5.288, 9.762], [7.268, 7.373, 5.986], [4.265, 6.544, 6.668], [3.901, 5.883, 12.575], [5.257, 3.793, 6.679], [1.049, 0.831, 7.818], [5.076, 5.765, 11.505], [5.643, 7.14, 6.025], [7.098, 10.354, 5.75], [3.057, 8.917, 13.234], [4.178, 8.993, 9.937], [0.276, 7.023, 7.354], [8.25, 10.493, 10.366], [4.647, 2.172, 10.536], [0.173, 3.024, 9.06], [8.124, 0.929, 5.088], [9.02, 7.52, 10.739], [3.687, 2.675, 17.327], [-0.109, 1.702, 22.484], [-0.109, 6.957, 22.482], [5.144, 2.855, 22.905], [-0.249, 10.06, 17.15], [1.819, 3.326, 17.526], [8.645, 8.106, 22.907], [8.642, 9.542, 21.378], [7.92, 1.393, 13.482], [8.696, 9.756, 19.263], [1.636, 8.104, 22.908], [6.891, 6.958, 22.487], [6.891, 0.452, 20.897], [3.39, 0.452, 20.895], [1.641, 4.291, 21.385], [5.142, 8.106, 22.914], [8.642, 5.664, 22.855], [3.136, 7.803, 17.748], [5.134, 9.857, 19.28], [1.616, 1.675, 18.636], [5.122, 8.59, 17.589], [1.217, 8.422, 17.593], [7.09, 0.643, 18.811], [6.945, 7.173, 17.091], [6.895, 3.179, 21.09], [3.391, 5.704, 20.9], [-0.106, 5.695, 20.902], [3.88, 10.224, 17.114], [-0.107, 3.169, 21.093], [3.391, 6.954, 22.486], [5.138, 0.414, 22.852], [1.64, 9.539, 21.377], [1.978, 4.374, 19.183], [-0.109, 8.419, 21.084], [1.644, 5.662, 22.856], [5.143, 4.295, 21.381], [5.179, 7.068, 18.948], [3.682, 0.848, 18.626], [8.8, 5.143, 14.458], [5.141, 9.543, 21.383], [8.645, 4.293, 21.384], [6.909, 5.791, 18.737], [8.786, 0.196, 14.79], [8.749, 4.727, 19.239], [-0.153, 0.673, 18.834], [6.872, 9.818, 17.306], [1.639, 2.851, 22.913], [8.701, 1.732, 18.51], [3.392, 3.177, 21.096], [4.56, 4.698, 10.447], [1.132, 6.748, 18.824], [3.258, 6.11, 18.868], [5.011, 4.568, 19.283], [8.64, 0.412, 22.851], [3.392, 8.426, 21.098], [-0.109, 0.445, 20.899], [5.196, 5.092, 14.852], [0.585, 4.674, 16.689], [6.89, 5.705, 20.903], [0.559, 2.107, 16.046], [-0.253, 3.9, 15.15], [8.642, 2.854, 22.91], [5.139, 5.664, 22.855], [6.572, 4.407, 17.283], [6.892, 1.708, 22.48], [8.489, 8.432, 17.575], [6.89, 8.426, 21.096], [1.64, 0.41, 22.849], [3.39, 1.704, 22.481], [0.216, 0.28, 15.208], [1.439, 9.66, 19.199], [1.636, 9.09, 15.636], [3.706, 5.275, 16.982], [1.079, 6.05, 12.324], [-0.496, 6.048, 19.172], [-0.458, 7.518, 16.87], [1.239, 4.093, 13.812], [6.978, 3.168, 14.154], [9.735, 2.452, 13.605], [8.378, 5.333, 12.756], [1.498, 3.16, 11.258], [2.935, 8.264, 14.807], [0.202, 3.388, 12.418], [5.196, 3.496, 17.889], [4.546, 3.216, 13.016], [8.594, 7.161, 19.097], [7.262, 5.479, 15.834], [2.678, 6.361, 14.79], [9.292, 4.428, 9.846], [2.342, 5.45, 13.296]]}, "run_times": ["melt and quench of 2 cells with the learned potential PET-MAD, 64 runs (162 atoms): 2,732 to 5,122 s each on 4 vCPUs (AMD EPYC, Intel Xeon).", "r²SCAN relaxation, 128 runs (162 atoms): 128 to 1,038 s each on 16 vCPUs (AMD EPYC, Intel Xeon).", "HSE06 single point, 4 runs (162 atoms): 562 to 957 s each on 16 vCPUs (AMD EPYC, Intel Xeon)."]}